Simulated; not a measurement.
{"formula": "Na2Mg(CO3)2", "space_group": "R-3", "property": "the elastic constants, and the bulk, shear and Young's moduli, in HSE06+D3", "method": {"name": "small strains in HSE06, starting from the crystal as relaxed in HSE06+D3", "program": "dft", "run_in": "HSE06+D3", "as_run": ["The DFT code strained the relaxed crystal in HSE06+D3. Its stresses are corrected for a coarse k-mesh by runs of r²SCAN+rVV10."], "by_quantity": ["bulk modulus: HSE06+D3, Hill's mean"], "in_general": "The crystal is relaxed in HSE06, with D3 dispersion if its ground state is in HSE06+D3 or has layers, chains or molecules, and strained slightly along each independent direction, in its magnetic order. Each cell's atoms are relaxed on a coarse k-mesh, and r²SCAN's change of stress on a fine one corrects for that, except in magnetic, correlated or nearly gapless insulators. The moduli are Hill's means at 0 K. The DFT code relaxes the crystal and each strained cell's atoms, and gives the stresses. Our own scripts combine them and fit the constants."}, "notes": ["The DFT code strained the relaxed crystal in HSE06+D3. Its stresses are corrected for a coarse k-mesh by runs of r²SCAN+rVV10."], "caution": "Some of these results are doubtful; see the notes after them.", "structure": {"cell": {"a": 4.893, "c": 16.143}, "sites": [["Na", "6c", 0, 0, 0.1975], ["Mg", "3a", 0, 0, 0], ["C", "6c", 0, 0, 0.4095], ["O", "18f", 0.0437, 0.4488, 0.2558]], "relaxed_in": "HSE06+D3", "starting_structure": "a measured one from the Crystallography Open Database"}, "values": {"bulk_modulus_in_HSE06+D3_in_GPa": 79, "shear_modulus_in_HSE06+D3_in_GPa": 43, "Young's_modulus_in_HSE06+D3_in_GPa": 109}, "notes_on_the_results": {"notes": ["Elastic constants in GPa (atoms relaxed under strains of about 1%, x along a and y in the plane of a and b): C₁₁ = 194, C₁₂ = 51.3, C₁₃ = 35.5, C₃₃ = 111, C₄₄ = 26.1, C₁₄ = −13.6, C₁₅ = 6.1.", "A polycrystal, by Hill's mean: bulk modulus 79.3 GPa, shear modulus 42.9 GPa, Young's modulus 109 GPa, Poisson's ratio 0.27. The crystal is so anisotropic that the mean is only a rough guide, since Reuss's and Voigt's bounds put the shear modulus between 36.0 and 49.8 GPa.", "Held at HSE06+D3's lattice and not its own, and with its atoms relaxed, r²SCAN+rVV10 gives a bulk modulus of 83.9 GPa and a shear modulus of 43.7 GPa."]}, "run_times": {"this_calculation": ["r²SCAN+rVV10 relaxation in a fixed cell for the elastic constants, 5 runs (11 atoms, 196 k-points): from 7 s to 19 s (both of those: 6 steps) on 16 vCPUs, summing to 69 s.", "HSE06+D3 relaxation in a fixed cell for the elastic constants, 4 runs (11 atoms, 25 k-points): from 6 s to 9 s (both of those: 4 steps) on 16 vCPUs (AMD EPYC), summing to 28 s.", "r²SCAN+rVV10 single point for the elastic constants, 4 runs (11 atoms, 25 k-points): 5 s each on 4 vCPUs (Intel Xeon), summing to 20 s.", "r²SCAN+rVV10 single point for the elastic constants, 4 runs (11 atoms, 196 k-points): 3 to 5 s each on 16 vCPUs (AMD EPYC), summing to 16 s.", "Together these used 31 vCPU-minutes."]}}